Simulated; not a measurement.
{"formula": "La4FeGa", "space_group": "P-1", "property": "relaxed structure and formation energy", "method": {"name": "r²SCAN", "program": "dft", "known_error": "On magnetic metals in our tests, it missed measured formation enthalpies by 0.08 eV per atom and volumes by 2% on average. Its competing phases and elements may have used any of our builds. Put on one zero, their energies agreed within 0.13 meV per atom in nine of ten, but about one magnetic run in fifty ended in another state."}, "notes": ["A learned potential took the relaxation's first steps, and DFT finished it. No distortion of lower symmetry was looked for, except any that an order of spins or orbitals brings, so the crystal may be unstable against one.", "The hull is built from a list of measured and predicted phases of these elements, in the same method. Most of those were relaxed by a learned potential and then loosely by DFT, which in a few left the potential's cell as it was.", "In our tests the cohesive energies of 22 transition metals missed by 0.4 eV per atom on average, and a compound carries its elements' errors in proportion.", "The states at the Fermi level are averaged over about 0.1 eV.", "A label such as La1 counts that element's sites, in the structure's order.", "The formation energy is relative to double hcp La, ferromagnetic bcc Fe and α-Ga.", "Our list of phases has no other structure of this formula, so none was compared.", "r²SCAN puts the magnetic metals Cr, Fe and Co too low in energy beside many of their compounds, so one that has been made can seem unstable, most of all where that element is among its competing phases. In our tests, the formation energies of CoSb, Co₂P, Zr₂Co, HfCo₂, FeGe, FeSi and Cr₃Si lay about 0.1 to 0.2 eV per atom above measured ones, but those of Pt's alloys with Cr or Fe (CrPt₃, FePt, FePt₃ and Fe₃Pt) lay about as far below.", "r²SCAN can give a metal moments that are too large, or that the real one lacks, and can choose the wrong order."], "caution": "Some of these results are doubtful; see the notes after them.", "values": {"formation_energy_eV_per_atom": -0.143, "energy_above_hull_meV_per_atom": 111, "cohesive_energy_eV_per_atom": 4.01, "band_gap_eV": 0.0, "states_at_fermi_level_per_eV_per_atom": 0.83, "unenhanced_sommerfeld_coefficient_mJ_per_K2_per_mol_of_atoms": 1.95, "density_g_per_cm3": 6.36, "volume_Å3_per_atom": 29.64, "magnetic_order": "antiferromagnetic", "kind_of_order_is_decided_in_this_method": false, "net_moment_μB_per_formula_unit": 0.0, "dimensions_of_bonding": 3, "is_polar": false, "nearest_neighbours_Å": {"Fe–Fe": 2.48, "La–Fe": 2.93, "La–Ga": 3.1}, "neighbours": {"La1": "2 Fe at 2.94 and 3.09 Å, 2 Ga at 3.23 and 3.47 Å and 7 La at 3.62 to 3.84 Å", "La2": "3 Ga (1 at 3.10, 1 at 3.45 and 1 at 3.71 Å), 2 Fe at 3.29 and 3.52 Å and 7 La at 3.35 to 3.80 Å", "La3": "2 Fe at 2.95 and 3.08 Å, 3 Ga (1 at 3.31, 1 at 3.37 and 1 at 3.89 Å) and 7 La at 3.35 to 3.95 Å", "La4": "2 Fe at 2.93 and 3.00 Å, 7 La at 3.24 to 3.95 Å and 2 Ga at 3.31 and 3.33 Å", "Fe": "1 Fe at 2.48 Å and 8 La at 2.93 to 3.52 Å", "Ga": "10 La at 3.10 to 3.89 Å"}, "lowest_mixture_of_other_formulas": [{"formula": "La3Ga", "space_group": "P2_1/c", "share_of_atoms": 0.667, "formation_energy_eV_per_atom": -0.38, "structure_is_from": "our own calculations"}, {"formula": "Fe", "share_of_atoms": 0.167}, {"formula": "La", "share_of_atoms": 0.167}], "energy_above_that_mixture_meV_per_atom": 111}, "structure": {"cell": {"a": 6.274, "b": 7.999, "c": 8.162, "alpha": 112.33, "beta": 99.89, "gamma": 102.16}, "sites": [["La", "2i", 0.0216, 0.4239, 0.2517], ["La", "2i", 0.1274, 0.8899, 0.2431], ["La", "2i", 0.3934, 0.2951, 0.6241], ["La", "2i", 0.413, 0.1857, 0.0583], ["Fe", "2i", 0.3016, 0.4994, 0.997], ["Ga", "2i", 0.2533, 0.8701, 0.6184]], "relaxed_in": "r²SCAN", "before_relaxation": {"source": "a calculated one from the Alexandria database", "space_group": "C2/c", "cell": {"a": 8.892, "b": 14.187, "c": 6.214, "beta": 118.63}, "sites": [["La", "8f", 0.1177, 0.1848, 0.0794], ["La", "8f", 0.2305, 0.4363, 0.3385], ["Fe", "4e", 0, 0.0069, 0.25], ["Ga", "4e", 0, 0.6238, 0.25]]}}, "notes_on_the_results": {"notes": ["The crystal's relaxation began in space group C2/c with 12 atoms in the primitive cell, and didn't keep that symmetry.", "The magnetic order is undecided, since the lowest states are too close to rank with confidence."]}, "run_times": {"relaxation_and_ground_state": ["The learned potential PET-OMat, first guess at the structure, which DFT may not use (12 atoms): 8 s on 4 vCPUs (AMD EPYC).", "r²SCAN single point, 2 runs (12 atoms): 29 s (126 k-points, light settings) and 31 s (36 k-points, spin-polarised) on 4 vCPUs (AMD EPYC).", "r²SCAN single point, 40 runs (spin-polarised): from 19 s (12 atoms, 160 k-points, light settings) to 7.8 min (48 atoms, 96 k-points) on 16 vCPUs (AMD EPYC), summing to 40 min.", "r²SCAN relaxation, 6 runs (spin-polarised): from 81 s (24 atoms, 60 k-points, 2 steps) to 20 min (48 atoms, 32 k-points, 20 steps) on 16 vCPUs (AMD EPYC), summing to 36 min.", "r²SCAN single point with band energies (24 atoms, 140 k-points, bands at 205 k-points, spin-polarised): 4.0 min on 16 vCPUs (AMD EPYC).", "Together these used 22 vCPU-hours."]}}